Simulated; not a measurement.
{"formula": "Ni8GaB2", "space_group": "C2/m", "property": "optical response and colour of a metal", "method": {"name": "r²SCAN", "program": "dft", "known_error": "In our tests on 21 metals, its reflectance near 633 nm missed the measured one by 4 percentage points in the median, but by 19 to 28 in copper, TiN and AuAl₂, and in an earlier test by 38 in VN."}, "notes": ["The spectrum is that of independent particles, without local fields or spin–orbit coupling. The free electrons' damping isn't calculated, but taken as 0.1 eV. The transitions between bands are smeared by 0.1 eV, and their lifetimes, which would smooth peaks and dips, are left out.", "A reflectance is a flat surface's at normal incidence, and the colour is that of its mirror reflection in daylight. They and ε are means over polarisations. The film is free-standing and has that mean ε, and the sunlight is AM1.5G. The sphere is far smaller than the wavelength, and a value for a range is a mean over photon energy.", "The lowest plasmon is taken as the first energy at which ε₁ rises through zero with an ε₂ under 2, or under 5 if that zero is sharp. The strongest peak of energy loss can lie far higher. Over 8 eV ε₁ often grazes zero, so the plasmon can be many eV wide, and another zero could have counted. Its energy hasn't been tested against measurement."], "values": {"unscreened_plasma_energy_of_free_electrons_eV": 3.54, "least_unscreened_plasma_energy_over_polarisations_eV": 3.22, "polarisation_of_plasmon_and_onset": "in the direction in which the crystal conducts best", "lowest_plasmon_eV": 14.65, "interband_onset_eV": null, "reflectance_percent": {"450 nm": 52, "550 nm": 58, "633 nm": 62, "650 nm": 63}, "permittivity_at_633_nm": {"ε1": -7.5, "ε2": 18}, "interband_ε2": {"0.5 eV": 117, "0.75 eV": 68, "1 eV": 45, "1.25 eV": 33, "1.5 eV": 26, "2 eV": 17, "3 eV": 9.5, "5 eV": 8.1}, "plasmonic_quality_−ε1/ε2_at_633_nm": 0.42, "colour_CIELAB": {"L*": 81, "a*": 0, "b*": 6, "C*": 6}, "sunlight_absorbed_by_an_opaque_piece_percent": 36, "daylight_through_a_10_nm_film_percent": 27, "width_of_hyperbolic_range_eV": 0.0, "absorption_of_a_small_sphere_in_water_um2_per_um3": {"400 to 700 nm": 21, "700 to 1350 nm": 4.4}, "mean_interband_ε2_from_800_to_2500_nm": 52}, "structure": {"cell": {"a": 6.286, "b": 9.26, "c": 3.905, "beta": 105.12}, "sites": [["Ni", "4g", 0, 0.2531, 0], ["Ni", "4i", 0.3946, 0, 0.2018], ["Ni", "8j", 0.2008, 0.1306, 0.5868], ["Ga", "2a", 0, 0, 0], ["B", "4h", 0, 0.3154, 0.5]], "relaxed_in": "r²SCAN", "starting_structure": "a calculated one from the Alexandria database"}, "ground_state": {"method": "r²SCAN", "program": "dft", "energy_above_hull_meV_per_atom": 82, "magnetic_order": "none"}, "notes_on_the_results": {"notes": ["The free electrons' plasma energy is 3.54 eV (3.9 at 34° from c, 3.4 along b and 3.2 at 50° from a). The plasmon is given for light polarised in the direction in which the crystal conducts best. That polarisation's ε₁ first rises through zero at 4.03 eV, but with an ε₂ of 7.7 that is too damped to count as a plasmon. The lowest zero that is sharp, or has little loss, is the plasmon at 14.65 eV.", "For light polarised in the direction in which the crystal conducts best, the ε₂ of the transitions between bands is already over 1 at 0.3 eV, the lowest energy that is looked at, so no onset is given. A clear window, in which it stays under 1 just above the plasmon, is looked for only where the plasmon lies under 5 eV.", "The absorption of a small sphere of it in water has no strong, clear peak between 0.5 and 5 eV, but rises to 52 μm² per μm³ by 5 eV. The sphere's plasmon needs ε₁ near −3.5 and a small ε₂.", "From 4.42 eV to 5.44 eV, ε₁ is negative for one polarisation and positive for another, and that is the widest of several such stretches. But to count as hyperbolic it has to be larger in size than ε₂ in both, and no such range is 0.05 eV wide. Within that stretch it comes nearest at 5.26 eV, where ε is −1.0 + 8.1i along b and 1.0 + 8.0i at 18° from c."]}, "run_times": {"this_property": ["r²SCAN single point with independent-particle optics (11 atoms, 588 k-points, 294-point k-mesh for the optics, 162 bands, k·p interpolation between the k-points): 48 s on 16 vCPUs (AMD EPYC)."]}}